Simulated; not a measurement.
{"film": "porous organosilicate glass (SiCOH) with two methyl groups to three Si", "gas": "H₂O", "method": "Plane-wave PAW DFT in VASP 6.6.1, at Γ, in fixed periodic cells with one neutral molecule or atom of the gas. The learned potential PET-MAD-S 1.6, with D3, proposed the sites and paths, and chose the optimiser's steps. Any structure here was then relaxed on r²SCAN+rVV10's own forces, with a cutoff of 400 eV and VASP's standard PAW datasets for most non-metals. Those settings also gave the vibrations, and leave multiple bonds such as N₂'s about 1% too long. Energies are single points at those structures, with more accurate datasets and a cutoff of 600 eV, in r²SCAN+rVV10, rev-vdW-DF2, PBE0-D3(BJ) and r²SCAN. The last lacks long-range dispersion, and any of them may prefer another site or path than the first's. Spin is assumed to be absent. Energies have no zero-point or thermal term, unless they say so.", "cells": "The film is modelled by 5 periodic cells, with no surface, which were chosen from 12 for a low energy and a wide gap. Each was built from chosen groups, with no dangling bond, by Wooten, Winer and Weaire's bond switching on our own rough springs, at a chosen 1.12 g/cm³ and around a pore about 1 nm wide, so its chemistry is assumed, and a deposited film has more defects. The learned potential PET-MAD-S 1.6 then relaxed each, with or without a brief anneal, and kept whichever of 50 or more local disturbances lowered it, and r²SCAN+rVV10 relaxed it to zero stress. This case tried 5 of them, with their atoms relaxed again in VASP.", "check_against_measurements": "This case has no verdict of its own. r²SCAN+rVV10's medians, with zero-point energy, were compared with measurements by marks that were set beforehand. For He, Ne, H₂, O₂, Ar and N₂ in plain, melt-quenched amorphous SiO₂ they're 0.07 eV from silica glass's heats of solution on average, and five bind too strongly. That passes the mark of 0.1 eV, but is 64% of their mean size, so it shows little more than that they're small. SiO₂ of ordinary density that was built by bond switching does the same.", "known_errors": "These are in r²SCAN+rVV10, with percentages of the values' mean size. A case's cells scatter by 0.12 eV (33%) on average, as a standard deviation, so a median of five is itself rough. In cells of 22 films, nearly all of light elements, eight k-points, relaxing at the final settings, or single points in a second code (our DFT code) each moved the value by at most 0.006 eV (under 2%) on average, as did eight copies of the cell with one molecule, in the learned potential. A harder search from another seed found a site more than 0.05 eV lower in 1 of 30 cells, by 0.38 eV (57% of that one).", "film_alone": {"atoms_in_a_cell": {"Si": 27, "C": 18, "O": 45, "H": 54}, "density_g_per_cm3": 1.32, "median_gap_at_Γ_eV": {"r²SCAN+rVV10": 6.24, "rev-vdW-DF2": 5.26, "PBE0-D3(BJ)": 7.77, "r²SCAN": 6.38}}, "definitions": "A cell's energy of solution is that of moving one molecule or atom from the vacuum to the lowest site found in that cell, and is negative where it binds. The gas has to stay whole, with no new covalent bond, though it may bind to a metal's ion, and H₂O, NH₃, HF and H₂ to any cation. The potential relaxed it from dozens of starts in each cell, and r²SCAN+rVV10 from the lowest few of those. A real film also has rare sites that cells so small lack, which could hold the first of a gas more tightly. The gas's vibrations are harmonic, with the film held. One whose force constant is negative or under 0.05 eV/Å² is listed as soft, and is raised to that wherever it's used. The film's strain energy is that of its atoms as they stand, with the gas taken away, minus the relaxed film's. Two of the film's atoms count as bonded up to 0.33 Å beyond their covalent radii's sum, but not a metal to a metal, Si or Ge, nor two cations that only share an edge. A bond is listed as broken or made only if their distance also changes by more than 0.5 Å.", "cells_with_a_value": 5, "free_gas_in_r²SCAN+rVV10": {"bonds_Å": [0.964, 0.965], "wavenumbers_per_cm": [1610, 3790, 3910]}, "median_energy_of_solution_eV": {"r²SCAN+rVV10": -0.48, "rev-vdW-DF2": -0.45, "PBE0-D3(BJ)": -0.44, "r²SCAN": -0.36}, "methods_with_dispersion_agree": {"on_the_sign": true, "spread_eV": 0.04, "as_a_percent_of_r²SCAN+rVV10's": 8}, "r²SCAN+rVV10's_median_with_the_gas's_zero-point_energy_eV": -0.4, "by_cell": {"cell 1": {"energy_above_the_free_gas_eV": {"r²SCAN+rVV10": -0.5, "rev-vdW-DF2": -0.45, "PBE0-D3(BJ)": -0.46, "r²SCAN": -0.38}, "r²SCAN+rVV10": {"zero-point_energy_above_the_free_gas's_eV": 0.09, "gas's_wavenumbers_per_cm": [60, 110, 150, 390, 460, 520, 1620, 3680, 3770], "gas's_bonds_Å": [0.97, 0.97], "nearest_contacts_Å": "H···O 1.99, H···O 2.04, H···H 2.35, O···H 2.60, H···Si 2.79, H···H 2.87", "gas's_Bader_charge": -0.03, "from_its_centre_to_the_untouched_film's_nearest_atom_Å": 2.34, "film's_largest_move_Å": "H 0.24", "film's_strain_energy_eV": 0.04, "film's_bonds_changed": "none", "gas's_atoms_from_its_centre_Å": "O 0.00 -0.06 0.03; H -0.77 0.53 -0.05; H 0.75 0.44 -0.35", "film's_atoms_within_4_Å_of_that_centre": "H -1.97 -1.47 0.23; H -1.11 -0.43 2.35; O 2.10 1.18 -1.61; O -2.66 1.30 0.06; H 0.70 -1.45 -2.52; O -0.14 1.53 -2.93; C -3.05 -1.49 0.42; Si 1.35 0.85 -3.03; H -1.36 1.22 2.92; C -1.23 0.18 3.24; O -1.34 3.16 -1.23; C 1.28 -0.96 -3.30; H -2.05 -0.70 -3.00; H 3.41 0.97 1.21; Si -3.82 0.15 0.09; H -0.30 0.13 3.81; Si -2.63 2.90 -0.28; H -1.93 -2.40 -2.50; H -3.21 -1.83 1.45"}}, "cell 2": {"energy_above_the_free_gas_eV": {"r²SCAN+rVV10": -0.53, "rev-vdW-DF2": -0.46, "PBE0-D3(BJ)": -0.48, "r²SCAN": -0.39}, "r²SCAN+rVV10": {"zero-point_energy_above_the_free_gas's_eV": 0.09, "gas's_wavenumbers_per_cm": [60, 140, 160, 360, 460, 550, 1640, 3680, 3760], "gas's_bonds_Å": [0.969, 0.972], "nearest_contacts_Å": "H···O 1.93, H···O 2.01, H···H 2.39, O···H 2.41, H···Si 2.84, H···Si 2.88", "gas's_Bader_charge": -0.03, "from_its_centre_to_the_untouched_film's_nearest_atom_Å": 2.43, "film's_largest_move_Å": "H 0.15", "film's_strain_energy_eV": 0.03, "film's_bonds_changed": "none", "gas's_atoms_from_its_centre_Å": "O 0.01 -0.01 -0.07; H 0.50 0.61 0.50; H -0.65 -0.40 0.54", "film's_atoms_within_4_Å_of_that_centre": "H 0.47 -1.40 -1.97; H 2.23 0.21 -1.11; O 1.80 1.33 1.73; O -1.44 -1.24 2.18; O 0.95 -0.71 3.13; H 1.41 3.00 -0.83; C 3.30 0.01 -1.03; C 0.94 -2.25 -2.47; Si 2.30 0.05 2.62; Si -0.16 -1.85 2.97; H 0.20 3.58 0.32; O 3.15 -0.95 1.67; O 0.43 -3.08 2.13; C 1.27 3.58 0.09; Si 3.60 -1.37 0.16; O 2.77 -2.70 -0.27; Si -3.05 -1.34 1.98; Si 2.24 2.89 1.48; H 3.80 0.93 -0.70; Si 1.66 -3.40 -1.24"}}, "cell 3": {"energy_above_the_free_gas_eV": {"r²SCAN+rVV10": -0.48, "rev-vdW-DF2": -0.45, "PBE0-D3(BJ)": -0.44, "r²SCAN": -0.36}, "r²SCAN+rVV10": {"zero-point_energy_above_the_free_gas's_eV": 0.08, "gas's_wavenumbers_per_cm": ["soft", 90, 150, 320, 370, 460, 1620, 3700, 3810], "gas's_bonds_Å": [0.968, 0.971], "nearest_contacts_Å": "H···O 2.02, H···O 2.32, O···H 2.47, O···H 2.62, H···H 2.83, H···Si 2.90", "gas's_Bader_charge": -0.01, "from_its_centre_to_the_untouched_film's_nearest_atom_Å": 2.37, "film's_largest_move_Å": "H 0.18", "film's_strain_energy_eV": 0.03, "film's_bonds_changed": "none", "gas's_atoms_from_its_centre_Å": "O 0.05 -0.03 0.03; H 0.02 0.90 -0.25; H -0.79 -0.42 -0.27", "film's_atoms_within_4_Å_of_that_centre": "H 0.74 -2.40 0.10; H 2.46 -0.85 -0.58; O -0.49 2.84 -0.47; H 0.83 1.90 2.26; O -2.32 -2.16 -0.25; C 0.30 -3.28 -0.38; O -2.73 1.75 -1.20; H 0.37 -3.15 -1.46; Si -2.09 2.89 -0.25; O 2.05 2.99 -0.81; C 3.54 -1.03 -0.51; Si -1.44 -3.48 0.15; O -2.45 2.57 1.29; H -2.44 -0.92 2.83; C 1.46 1.83 3.16; H 1.27 0.86 3.62"}}, "cell 4": {"energy_above_the_free_gas_eV": {"r²SCAN+rVV10": -0.44, "rev-vdW-DF2": -0.39, "PBE0-D3(BJ)": -0.39, "r²SCAN": -0.31}, "r²SCAN+rVV10": {"zero-point_energy_above_the_free_gas's_eV": 0.08, "gas's_wavenumbers_per_cm": ["soft", 120, 140, 390, 410, 470, 1650, 3680, 3780], "gas's_bonds_Å": [0.969, 0.972], "nearest_contacts_Å": "H···O 1.99, H···O 2.09, H···H 2.46, O···H 2.55, H···H 2.66, H···H 2.79", "gas's_Bader_charge": -0.03, "from_its_centre_to_the_untouched_film's_nearest_atom_Å": 2.69, "film's_largest_move_Å": "H 0.17", "film's_strain_energy_eV": 0.04, "film's_bonds_changed": "none", "gas's_atoms_from_its_centre_Å": "O -0.06 0.03 -0.02; H 0.08 -0.55 0.75; H 0.83 0.11 -0.41", "film's_atoms_within_4_Å_of_that_centre": "H -2.45 -0.86 -0.17; H 0.47 0.24 -2.84; O 0.82 -1.62 2.26; O 2.86 0.16 -0.88; H -1.86 -0.23 2.54; H 1.88 2.47 0.87; H 2.01 -2.57 -0.37; H 1.03 1.89 -2.54; H -2.18 -2.44 -0.89; C 1.27 0.96 -3.06; C -2.94 -1.80 -0.42; O 3.04 -0.30 1.67; Si 2.42 -1.78 1.92; Si 3.54 0.71 0.51; C -1.85 -1.16 3.12; Si 2.89 0.32 -2.50; C 2.97 2.43 0.84; C 2.64 -2.88 0.46; Si -0.14 -1.63 3.59; H -2.32 -1.95 2.53"}}, "cell 5": {"energy_above_the_free_gas_eV": {"r²SCAN+rVV10": -0.46, "rev-vdW-DF2": -0.43, "PBE0-D3(BJ)": -0.44, "r²SCAN": -0.33}, "r²SCAN+rVV10": {"zero-point_energy_above_the_free_gas's_eV": 0.07, "gas's_wavenumbers_per_cm": ["soft", 80, 110, 280, 340, 420, 1630, 3720, 3820], "gas's_bonds_Å": [0.969, 0.969], "nearest_contacts_Å": "H···O 2.15, H···O 2.36, O···H 2.70, O···H 2.70, H···O 2.76, H···Si 2.90", "gas's_Bader_charge": -0.02, "from_its_centre_to_the_untouched_film's_nearest_atom_Å": 2.77, "film's_largest_move_Å": "H 0.24", "film's_strain_energy_eV": 0.03, "film's_bonds_changed": "none", "gas's_atoms_from_its_centre_Å": "O -0.02 0.05 0.03; H 0.49 0.00 -0.79; H -0.10 -0.86 0.32", "film's_atoms_within_4_Å_of_that_centre": "H 0.62 0.68 2.58; H -0.83 2.36 -1.12; O 0.97 -0.05 -2.89; O -0.67 -2.00 -2.30; O -0.47 -3.11 0.96; H -3.15 0.76 -1.17; H 0.37 3.47 -0.50; Si -0.30 -0.91 -3.43; C 1.08 0.12 3.40; H 0.55 -0.84 3.46; C -0.44 3.38 -1.22; O 2.08 -2.64 1.40; H 2.11 -0.09 3.11; O -1.53 0.10 -3.65"}}}, "run_times": ["r²SCAN+rVV10 relaxation and vibrations of the free gas, in VASP (3 atoms): 507 s on 16 vCPUs (Intel Xeon).", "single points in r²SCAN+rVV10, then rev-vdW-DF2, then r²SCAN, then PBE0-D3(BJ), in VASP, 16 runs (3 to 147 atoms): 158 to 2,488 s each on 16 vCPUs (AMD EPYC, Intel Xeon).", "r²SCAN+rVV10 relaxation of the film alone, in VASP, 7 runs (144 atoms): 348 to 1,577 s each on 16 vCPUs (AMD EPYC, Intel Xeon).", "the search for sites and paths with the learned potential PET-MAD-S 1.6, 5 runs (147 atoms): 7,793 to 10,531 s each on 16 vCPUs (AMD EPYC).", "r²SCAN+rVV10 relaxation of the gas at a site, in VASP, 20 runs (147 atoms): 278 to 1,193 s each on 16 vCPUs (AMD EPYC, Intel Xeon).", "r²SCAN+rVV10 search for the saddle at a top, in VASP, 76 runs (147 atoms): 375 to 5,407 s each on 16 vCPUs (AMD EPYC, Intel Xeon).", "r²SCAN+rVV10 relaxations from both sides of the highest top, in VASP, 5 runs (147 atoms): 1,447 to 3,149 s each on 16 vCPUs (AMD EPYC, Intel Xeon).", "single points in r²SCAN+rVV10, in VASP, 10 runs (144 atoms): 379 to 676 s each on 16 vCPUs (AMD EPYC, Intel Xeon).", "r²SCAN+rVV10 vibrations of the gas in the held film, in VASP, 10 runs (147 atoms): 848 to 1,989 s each on 16 vCPUs (AMD EPYC, Intel Xeon)."]}